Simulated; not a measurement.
{"series": "Capture at the levels of W_C in diamond", "what_changes": "the charge", "about": "These values are gathered from the members' own records, and the series may have further members that aren't given here. A pair of members is compared in the methods that have both. The methods disagree on it if two put it in opposite orders, each by more than any stated margin, and it's otherwise too close to tell if one is within that margin. Signs are counted likewise. A percentage is null where the mean size is within the margin. Agreement between methods doesn't show that they're right.", "quantities": [{"quantity": "the level above the valence band, in eV", "methods_and_checks": ["DFT, in supercells of 120 to 224 sites, with the screened hybrid HSE06, r²SCAN with 1/ε∞ of exact exchange (DD-r²SCAN), the middle-range hybrid HISS and plain r²SCAN. Each has its own band edges and its own curves, along the line between the two charges' minima. A small v is a vacancy. HSE06's levels passed their lab check, missing 55 measured ones, mostly in Si, Ge and GaN, by 0.13 eV on average (10% of the gap), while HISS's and r²SCAN's failed it. HSE06's differences within a host missed by 0.14 eV, nearly their own mean size, its only three in oxides were about 0.4 eV too shallow, and no gate oxide or silicon nitride was checked."], "members": [{"member": "(+2/+1)", "note": "Its own record has further notes. It's outside the gap in r²SCAN.", "HSE06": 0.42, "DD-r²SCAN": 0.46, "HISS": 0.59, "r²SCAN": -0.02}, {"member": "(+1/0)", "HSE06": 1.26, "DD-r²SCAN": 1.28, "HISS": 1.57, "r²SCAN": 0.74}, {"member": "(0/-1)", "HSE06": 4.28, "DD-r²SCAN": 4.49, "HISS": 4.81, "r²SCAN": 3.74}, {"member": "(-2/-3)", "note": "Its own record has further notes. It's outside the gap in r²SCAN.", "HSE06": 5.21, "DD-r²SCAN": 5.28, "HISS": 5.57, "r²SCAN": 4.68}], "agreement": {"margin": 0.03, "all methods": {"on_each_member's_sign": {"agree": 3, "disagree": 0}, "on_each_pair's_order": {"agree": 6, "disagree": 0}}, "DD-r²SCAN against HSE06": {"on_each_member's_sign": {"agree": 4, "disagree": 0}, "on_each_pair's_order": {"agree": 6, "disagree": 0}, "mean_difference": 0.085, "mean_absolute_difference_as_percent_of_the_mean_size": 3.0, "mean_absolute_difference_in_changes_between_members_as_percent_of_their_mean_size": 3.5}, "HISS against HSE06": {"on_each_member's_sign": {"agree": 4, "disagree": 0}, "on_each_pair's_order": {"agree": 6, "disagree": 0}, "mean_difference": 0.342, "mean_absolute_difference_as_percent_of_the_mean_size": 12.3, "mean_absolute_difference_in_changes_between_members_as_percent_of_their_mean_size": 6.5}, "r²SCAN against HSE06": {"on_each_member's_sign": {"agree": 3, "disagree": 0}, "on_each_pair's_order": {"agree": 6, "disagree": 0}, "mean_difference": -0.508, "mean_absolute_difference_as_percent_of_the_mean_size": 18.2, "mean_absolute_difference_in_changes_between_members_as_percent_of_their_mean_size": 1.8}}}, {"quantity": "the mean of the two charges' relaxation energies, in eV", "methods_and_checks": ["DFT, in supercells of 120 to 224 sites, with the screened hybrid HSE06, r²SCAN with 1/ε∞ of exact exchange (DD-r²SCAN), the middle-range hybrid HISS and plain r²SCAN. Each has its own band edges and its own curves, along the line between the two charges' minima. A small v is a vacancy. These missed their lab check: 20 in HSE06, mostly in GaN, were too large by 0.17 eV on average (53% of their mean), as an offset and not a factor, though changes within a host were good to 28%."], "members": [{"member": "(+2/+1)", "note": "Its own record has further notes.", "HSE06": 0.89, "DD-r²SCAN": 0.89, "HISS": 0.92, "r²SCAN": 0.84}, {"member": "(+1/0)", "HSE06": 0.08, "DD-r²SCAN": 0.07, "HISS": 0.07, "r²SCAN": 0.07}, {"member": "(0/-1)", "HSE06": 0.03, "DD-r²SCAN": 0.03, "HISS": 0.03, "r²SCAN": 0.03}, {"member": "(-2/-3)", "note": "Its own record has further notes.", "HSE06": 0.45, "DD-r²SCAN": 0.44, "HISS": 0.38, "r²SCAN": 0.44}], "agreement": {"margin": 0.03, "all methods": {"on_each_member's_sign": {"agree": 3, "disagree": 0}, "on_each_pair's_order": {"agree": 6, "disagree": 0}}, "DD-r²SCAN against HSE06": {"on_each_member's_sign": {"agree": 3, "disagree": 0}, "on_each_pair's_order": {"agree": 6, "disagree": 0}, "mean_difference": -0.005, "mean_absolute_difference_as_percent_of_the_mean_size": 1.4, "mean_absolute_difference_in_changes_between_members_as_percent_of_their_mean_size": 1.4}, "HISS against HSE06": {"on_each_member's_sign": {"agree": 3, "disagree": 0}, "on_each_pair's_order": {"agree": 6, "disagree": 0}, "mean_difference": -0.0125, "mean_absolute_difference_as_percent_of_the_mean_size": 7.6, "mean_absolute_difference_in_changes_between_members_as_percent_of_their_mean_size": 10.5}, "r²SCAN against HSE06": {"on_each_member's_sign": {"agree": 3, "disagree": 0}, "on_each_pair's_order": {"agree": 6, "disagree": 0}, "mean_difference": -0.0175, "mean_absolute_difference_as_percent_of_the_mean_size": 4.8, "mean_absolute_difference_in_changes_between_members_as_percent_of_their_mean_size": 5.1}}}, {"quantity": "the classical barrier to capturing a hole, in eV, where the level is in the gap and the curves give one under 2.5", "methods_and_checks": ["DFT, in supercells of 120 to 224 sites, with the screened hybrid HSE06, r²SCAN with 1/ε∞ of exact exchange (DD-r²SCAN), the middle-range hybrid HISS and plain r²SCAN. Each has its own band edges and its own curves, along the line between the two charges' minima. A small v is a vacancy. These missed their lab check: half of 16 in HSE06 were 0.12 to 2.3 eV where the measured activation energy is under 0.09, so a high one doesn't show that the real capture is slow."], "members": [{"member": "(+2/+1)", "note": "Its own record has further notes."}, {"member": "(+1/0)", "note": "HSE06's is over 2.5. r²SCAN's rests on an extended curve."}, {"member": "(0/-1)", "note": "HSE06's is over 2.5."}, {"member": "(-2/-3)", "note": "Its own record has further notes. HSE06's is not found, as the level stops moving."}]}]}